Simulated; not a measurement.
{"formula": "Li3Ho2BiSe6", "space_group": "C2/m", "property": "Bader charges", "method": {"name": "r²SCAN, with Bader's analysis of the density", "program": "our DFT code", "known_error": "In our tests on ten compounds of lanthanides with 4f in the core, our DFT code's charge on the lanthanide was 0.03 to 0.08 e higher than VASP's, and no other element's differed by more."}, "notes": ["A Bader charge is not an oxidation state: in a salt it's usually smaller, and in an alloy it also counts how the atoms share the space.", "Our own script averages the atoms' charges, and gives any maximum of the density on a bond between two like atoms of a non-metal or metalloid to those atoms.", "The values leave out spin–orbit coupling.", "The remaining notes are on the crystal's structure and ground state.", "Ho is calculated as trivalent, with its 4f electrons held in the core, so their moment and levels are left out. Its PAW file is pslibrary's, regenerated with an added f projector that was set by agreement with VASP.", "Without spin–orbit coupling, the gap in r²SCAN of a compound of Pb, Bi or Po can be far wider than the real one, as it is in PbTe and Bi₂Te₃.", "With spin–orbit coupling a gap in r²SCAN is usually too narrow, so it needn't be nearer the real one than the gap without.", "The ground state's values with spin–orbit coupling are our DFT code's without it, plus the changes that VASP finds in r²SCAN, since our DFT code can't add it with our PAW files that hold 4f electrons in the core."], "caution": "The crystal's structure or ground state is in some doubt; see the notes after the results.", "values": {"mean_charges_e": {"Li": 0.91, "Ho": 1.89, "Bi": 1.2, "Se": -1.29}, "mean_basin_volumes_Å3": {"Li": 4.1, "Ho": 15.9, "Bi": 22.5, "Se": 35.6}}, "structure": {"cell": {"a": 7.05, "b": 12.217, "c": 6.926, "beta": 109.86}, "sites": [["Li", "2a", 0, 0, 0], ["Li", "4g", 0, 0.3397, 0], ["Ho", "4h", 0, 0.1673, 0.5], ["Bi", "2d", 0, 0.5, 0.5], ["Se", "4i", 0.2433, 0, 0.7539], ["Se", "8j", 0.2449, 0.1705, 0.2466]], "relaxed_in": "r²SCAN", "starting_structure": "a calculated one from the Alexandria database"}, "ground_state": {"method": "r²SCAN", "program": "our DFT code", "energy_above_hull_meV_per_atom": 5, "magnetic_order_without_4f_moments": "none"}, "notes_on_the_results": {"notes": ["The remaining notes are on the crystal's structure and ground state.", "The ground state's band edges weren't searched for again with spin–orbit coupling, so its gap with that may be too wide."]}, "run_times": {"this_property": ["Our DFT code, r²SCAN single point with Bader charges (12 atoms, 135 k-points): 17 s on 4 vCPUs (AMD EPYC)."]}}